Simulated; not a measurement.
{"formula": "ErPO4", "space_group": "I4_1/amd", "property": "point defect", "of": {"defect": "Mn on Er's site"}, "method": {"name": "r²SCAN supercell at one k-point, searched from several starting structures in PBEsol, corrected for its size, and set against HSE06's band edges", "program": "VASP 6.6.1, with our DFT code for the band edges and the permittivity, and pydefect 0.10.1 for the correction", "known_error": "Twenty-nine levels of Ti to Cu, nearly all in tetrahedral semiconductors, were 0.2 eV from measured ones on average, but both in gaps of over 3.5 eV were 0.8 too high; formation energies were 0.5 eV off for Schottky and Frenkel pairs, nearly all in halides, and a like calculation of neutral oxygen vacancies was 0.8 eV off."}, "notes": ["Charges from +4 to −4 were calculated, in a supercell of 72 atoms whose images lie 9.7 Å apart. There, at one mean-value k-point, away from Γ, VASP relaxed 60 defect structures with PBEsol, and then, with r²SCAN, the best at each charge that the defect held. A relaxation stops, often at its first step in the second functional, once it is predicted to gain under 4 meV more in the first or 8 meV in the second, and that gain is counted. One that runs out of steps may have up to 50 meV left. The size correction (after Kumagai and Oba) uses a static permittivity of 8.0 to 9.2 by axis.", "Aligned by the mean electrostatic potential, HSE06's valence-band top lies 0.82 eV below r²SCAN's, and its conduction-band bottom 0.32 eV above r²SCAN's, whose gap is 6.94 eV with the supercell's settings. The 4f electrons of Er are held in the core, so any band edge, level or trapping that they would bring is left out. Unless it is said below, a deep level stays put while those edges move, so its depth changes by that edge's shift.", "The remaining notes are on the crystal's structure and ground state.", "Er is calculated as trivalent, with its 4f electrons held in the core, so their moment and levels are left out. Its PAW file is pslibrary's, regenerated with an added f projector that was set by agreement with VASP.", "The gap in r²SCAN is usually too narrow, but the 4f levels that are left out, above all Pr's and Tb's, can really lie inside a wide gap, and make the real one narrower still."], "caution": "Some of these results are doubtful; see the notes after them.", "values": {"host_band_gap_eV": 8.09, "stable_charges": [1, 0, -1, -3, -4], "transition_levels": [{"charges": "+1/0", "above_valence_band_eV": 0.65, "below_conduction_band_eV": 7.43}, {"charges": "0/-1", "above_valence_band_eV": 1.94, "below_conduction_band_eV": 6.15}, {"charges": "-1/-3", "above_valence_band_eV": 7.81, "below_conduction_band_eV": 0.28}, {"charges": "-3/-4", "above_valence_band_eV": 7.91, "below_conduction_band_eV": 0.18}], "formation_energy_with_fermi_level_at_valence_band_top_eV": {"+2": 1.37, "+1": 0.89, "0": 1.54, "-1": 3.48, "-2": 11.85, "-3": 19.09, "-4": null}, "formation_energy_with_fermi_level_in_mid_gap_eV": -0.57, "growth_for_these_energies": {"favours_the_defect": "most", "chemical_potentials_from_elements_at_0_K_eV": {"Mn": -4.26, "Er": -10.51}, "in_equilibrium_with": ["solid MnPO₄ (structure by analogy)"]}, "unpaired_electrons_outside_4f_shells": {"+1": 3, "0": 4, "-1": 5, "-3": 5, "-4": 4}, "capture_of_a_carrier": {"charge_before": 0, "captures": "electron", "zero_phonon_line_eV": 6.15, "relaxation_energy_eV": 1.6, "mean_phonon_energy_meV": 70, "huang_rhys_factor": 23.0, "classical_barrier_to_nonradiative_capture_eV": 3.24, "emission_peak_if_radiative_eV": 4.55, "emission_width_at_300_K_eV": 0.84}}, "structure": {"origin_choice": 2, "cell": {"a": 6.835, "c": 5.971}, "sites": [["Er", "4a", 0, 0.75, 0.125], ["P", "4b", 0, 0.25, 0.375], ["O", "16h", 0, 0.0741, 0.2138]], "relaxed_in": "r²SCAN", "starting_structure": "a measured one from the Crystallography Open Database"}, "ground_state": {"method": "r²SCAN", "program": "our DFT code", "energy_above_hull_meV_per_atom": 0, "magnetic_order_without_4f_moments": "none"}, "notes_on_the_results": {"notes": ["The level (−1/−3) takes more than one electron at once (negative U), and there the charge −2 lies 0.56 eV higher.", "At a charge of +1, with three unpaired electrons and 89% of the atoms' spin on one Mn, it has 5 O at 1.90 to 2.06 Å, where Er had 8 O at 2.28 to 2.35 Å (of which 3 O are now 2.53 to 2.82 Å away), and lies 0.4 Å off the site. At a charge of 0, with four unpaired electrons and 94% of the atoms' spin on one Mn, it has 4 O at 2.01 Å, where Er had 8 O at 2.28 to 2.35 Å (of which 4 O are now 2.56 to 2.61 Å away), and lies 0.4 Å off the site. At a charge of −1, with five unpaired electrons and 97% of the atoms' spin on one Mn, it has 8 O at 2.27 to 2.39 Å, where Er had 8 O at 2.28 to 2.35 Å. At a charge of −3, with five unpaired electrons and 95% of the atoms' spin on one Mn, it has 7 O at 2.22 to 2.70 Å and 1 P at 2.53 Å, where Er had 8 O at 2.28 to 2.35 Å (of which 1 O is now 3.48 Å away), and lies 0.3 Å off the site, and one O atom has moved 1.3 Å away from the defect's site. At a charge of −4, with four unpaired electrons and 94% of the atoms' spin on one Mn, it has 1 P at 2.25 Å and 5 O at 2.27 to 2.66 Å, where Er had 8 O at 2.28 to 2.35 Å (of which 3 O are now 2.92 to 3.23 Å away), and lies 0.6 Å off the site, and one O atom has moved 1.5 Å away from the defect's site.", "At a charge of 0 the defect can capture an electron from the conduction-band bottom, which frees 6.15 eV. The atoms then move, by 4.0 amu^½ Å in mass-weighted distance, and give 1.60 eV to phonons, so the emission peaks at 4.55 eV. Of that relaxation, 0.42 eV is the correction for the cell's size, mostly for the ions' polarisation beyond it. The motion and its forces are only those within the cell. By the forces that set off that motion, the phonons' mean energy is 70 meV, and so the Huang–Rhys factor is 23. That makes the band 0.79 eV wide at half its height in the cold, and 0.84 eV at 300 K. The two states' parabolas cross 3.2 eV up, which is the classical barrier to capture without light. Any error in HSE06's gap passes into these energies. Stiff modes rule the phonons' mean energy, so the Huang–Rhys factor is a lower bound. This isn't the light of a transition within Mn's own d or f shells, which wasn't calculated. The electron is taken from its band's edge, though by this method it first traps itself in this crystal, by 0.40 eV, which would lower the zero-phonon line by as much. In our tests in GaN, this method's emission peaks were 0.15 to 0.9 eV too low.", "At a charge of 0 and −4 at least one starting structure didn't settle, or rearranged the whole cell, and is left out. Where Mn has a partly filled d or f shell, its levels are less sure, since r²SCAN misplaces such a shell. That near the conduction-band bottom, and at so high a charge, (−1/−3) and (−3/−4) may not lie in the gap at all, given the error of the correction for the cell's size.", "With the Fermi level at the valence-band top, the formation energy is 5.11 eV at a charge of +4. By these runs that charge is never stable, and in a larger cell the defect may not keep it.", "O₂ is taken as no richer than at 1000 K and 1 bar, and all else is at 0 K. Elemental Mn is taken as antiferromagnetic, body-centred cubic δ-Mn. That came out below α-Mn, the real form at room temperature, in the collinear magnetic orders that we calculated. With the Fermi level near enough to the conduction-band bottom its energy is below zero, so it would form until it had pushed the Fermi level back.", "At a charge of +2, where it isn't stable, the last carriers may be the band's own, which only so small a cell holds near the defect. The size correction reaches 2.8 eV, so the energy at a charge of −3 and −4 is less sure. The level (+1/0) lies inside r²SCAN's own valence band, and would leave the gap if it moved with that edge to HSE06's. The level (−1/−3) lies inside r²SCAN's own conduction band, and would leave the gap if it moved with that edge to HSE06's. The level (−3/−4) lies inside r²SCAN's own conduction band, and would leave the gap if it moved with that edge to HSE06's. By this method, the last hole at a charge of +1 is bound hardly more deeply, if at all, than one that traps itself in the perfect crystal, which gains 0.52 eV with its self-interaction avoided. So it may belong or pass to the host, and that charge may not be stable. By this method, the last electron at a charge of −3 and −4 is bound hardly more deeply, if at all, than one that traps itself in the perfect crystal, which gains 0.40 eV with its self-interaction avoided. So it may belong or pass to the host, and those charges may not be stable. Only the nearest neighbours are listed, so longer bonds may be left out. HSE06 often makes so wide a gap too narrow, by a few tenths of an eV or, in the widest, by over 2 eV, so levels may lie further from one edge or both than is given, and one just inside the true gap may be missed. The edges' error also passes into the formation energies of charged states, and of those with a shallow or localised carrier.", "At one or more charges, the potentials at the distant atoms, on which the correction for the supercell's size is aligned, disagree among themselves. So that correction is unusually uncertain there, and the values that it's likeliest to spoil aren't given.", "The remaining notes are on the crystal's structure and ground state.", "Learned potentials relaxed some other structures of this formula and put them higher, and DFT didn't calculate them, so one may still be lower."]}, "run_times": {"this_property": ["Our DFT code, r²SCAN single point (12 atoms, 4×4×4 k-mesh): 5 s on 4 vCPUs (Intel Xeon 6975P-C).", "Our DFT code, HSE06 single point with band energies (12 atoms, 32 k-points, bands at 1 k-point): 18 s on 16 vCPUs (AMD EPYC).", "Our DFT code, r²SCAN single point with band energies (12 atoms, 5×5×5 k-mesh, bands at 4 k-points): 6 s on 4 vCPUs (AMD EPYC).", "Our DFT code, r²SCAN DFPT Γ-point phonons, permittivity and Born charges with their ground state (12 atoms, 4×4×4 k-mesh): 47 s on 16 vCPUs (AMD EPYC).", "pydefect, finite-size charge corrections, 60 runs: 2 to 4 s each on 4 vCPUs, summing to 2.2 min.", "Its runs, timed or not, include those on the perfect crystal, and any on an element, but not those behind its hull of competing phases."]}}